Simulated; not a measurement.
{"formula": "HfZrCo2Sb2", "space_group": "Pm", "property": "elastic stiffness", "method": {"name": "r²SCAN, from the stresses under strains of about 1% with the atoms relaxed, at 0 K", "program": "dft", "known_error": "In our tests of r²SCAN on semiconductors and insulators without moments, the bulk modulus was typically 6% from the measured one (167 crystals), and the shear modulus 4%, mostly too high (57)."}, "notes": ["The constants are the independent ones, in Voigt's notation, with x along a and y in the plane of a and b.", "The first three moduli are a polycrystal's, as Hill's means of Reuss's and Voigt's bounds, and they give the sound speeds and the Debye temperature. The hydrostatic bulk modulus is a single crystal's, in the limit of zero pressure. The minimum conductivity is Cahill's estimate of what vibrations alone would carry in the same solid fully disordered, at high temperature, and isn't the crystal's.", "An elastically stable crystal can still have unstable vibrations.", "The values leave out spin–orbit coupling.", "The remaining notes are on the crystal's structure and ground state.", "The gap in r²SCAN is typically 20 to 30% too narrow, by our tests."], "structure": {"cell": {"a": 8.552, "b": 4.275, "c": 12.828, "beta": 109.47}, "sites": [["Hf", "1a", 0, 0, 0], ["Hf", "1a", 0.25, 0, 0.4999], ["Hf", "1a", 0.5, 0, 0.9996], ["Hf", "1b", 0.125, 0.5, 0.7499], ["Zr", "1a", 0.7501, 0, 0.5], ["Zr", "1b", 0.3749, 0.5, 0.2497], ["Zr", "1b", 0.6252, 0.5, 0.75], ["Zr", "1b", 0.8751, 0.5, 0.2501], ["Co", "1a", 0.1876, 0, 0.8749], ["Co", "1a", 0.4367, 0, 0.3751], ["Co", "1a", 0.6878, 0, 0.8756], ["Co", "1a", 0.9387, 0, 0.3754], ["Co", "1b", 0.0622, 0.5, 0.124], ["Co", "1b", 0.3116, 0.5, 0.6249], ["Co", "1b", 0.5618, 0.5, 0.1238], ["Co", "1b", 0.8138, 0.5, 0.6256], ["Sb", "1a", 0.1249, 0, 0.2497], ["Sb", "1a", 0.3737, 0, 0.7499], ["Sb", "1a", 0.6246, 0, 0.2491], ["Sb", "1a", 0.8769, 0, 0.7509], ["Sb", "1b", 0.0017, 0.5, 0.5007], ["Sb", "1b", 0.2496, 0.5, 0.999], ["Sb", "1b", 0.4987, 0.5, 0.5001], ["Sb", "1b", 0.75, 0.5, 0.9999]], "relaxed_in": "r²SCAN", "starting_structure": "a calculated one from the Open Quantum Materials Database"}, "values": {"bulk_modulus_GPa": 149, "shear_modulus_GPa": 88.6, "young_modulus_GPa": 222, "poisson_ratio": 0.25, "elastically_stable": true, "elastic_constants_GPa": {"C11": 262, "C12": 110, "C13": 75.6, "C22": 263, "C23": 75.7, "C33": 297, "C44": 76.5, "C55": 76.4, "C66": 110, "C15": -0.1, "C25": 0.0, "C35": 0.0, "C46": 0.0}, "density_g_per_cm3": 9.48, "hydrostatic_bulk_modulus_GPa": 149, "bulk_modulus_bounds_GPa": [149, 149], "shear_modulus_bounds_GPa": [87.2, 90.1], "universal_anisotropy_index": 0.16, "bulk_over_shear_modulus": 1.68, "young_moduli_along_x_y_z_GPa": [210, 210, 266], "linear_compressibilities_along_x_y_z_per_TPa": [2.24, 2.23, 2.23], "longitudinal_sound_speed_km_per_s": 5.31, "transverse_sound_speed_km_per_s": 3.06, "mean_sound_speed_km_per_s": 3.4, "debye_temperature_K": 383, "minimum_lattice_thermal_conductivity_W_per_m_K": 0.91}, "ground_state": {"method": "r²SCAN", "program": "dft", "energy_above_hull_meV_per_atom": 0, "magnetic_order": "none"}, "run_times": {"this_property": ["r²SCAN relaxation in a fixed cell for the elastic constants, 8 runs (24 atoms, 48 k-points): from 39 s (3 steps) to 1.9 min (4 steps) on 16 vCPUs, summing to 9.8 min."]}}